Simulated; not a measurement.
{"formula": "TaGa2", "space_group": "Cmcm", "property": "surface energy and work function", "of": {"face": "(0 0 1)", "termination": "half a plane of TaGa2, with TaGa2 at 1.86 Å beneath it as cut"}, "method": {"name": "r²SCAN on a slab", "program": "dft", "known_error": "In our r²SCAN tests, work functions were 0.2 eV too low on average and up to 0.7 (37 faces of 16 crystals), and five elements' mean surface energies within 21% of measurement; compounds' are untested."}, "notes": ["The surface stress is rough: in our test on one face of a metal, it went from 0.8 to 1.9 N/m with the mesh and the thickness.", "The cut leaves half of one plane on each side, and a face that ends in a whole plane can have very different values.", "The cut breaks 27.1 Ga–Ga (2.63 to 3.11 Å), 23.2 Ta–Ga (2.68 to 2.83 Å) and 3.9 Ta–Ta (3.09 Å) bonds per nm², for the two new faces together.", "The slab is bare and stoichiometric. A learned potential (PET-OMat) chose its cut and starting positions, from which r²SCAN relaxed it. A reconstruction may have been missed, and no other thickness was tried.", "The values leave out spin–orbit coupling."], "structure": {"cell": {"a": 3.802, "b": 13.592, "c": 3.718}, "sites": [["Ta", "4c", 0, 0.0908, 0.25], ["Ga", "4c", 0, 0.4315, 0.25], ["Ga", "4c", 0, 0.7522, 0.25]], "relaxed_in": "r²SCAN", "starting_structure": "a calculated one from the Alexandria database", "slab": {"atoms": 48, "thickness_A": 14.9, "surface_cell": {"a": 3.8, "b": 13.59, "gamma": 90.0}}}, "values": {"surface_energy_J_per_m2": 1.94, "work_function_eV": 4.39, "tensile_surface_stress_averaged_over_directions_N_per_m": 1.4, "outer_atoms_move_out_from_slab_middle_A": {"Ga": {"least": -0.08, "greatest": 0.09}, "Ta": -0.17}}, "ground_state": {"method": "r²SCAN", "program": "dft", "energy_above_hull_meV_per_atom": 23, "magnetic_order": "none"}, "notes_on_the_results": {"notes": ["Another cut of this face gives 1.9 J/m²."]}, "run_times": {"this_property": ["The learned potential PET-OMat, first guess at the structure, which DFT may not use (6 atoms): 9 s on 4 vCPUs (AMD EPYC).", "The learned potential PET-OMat, screening and relaxations of candidate slabs, 3 runs (at most 112 atoms): from 26 s (1 face) to 2.8 min (13 faces) on 16 vCPUs, summing to 3.8 min.", "r²SCAN relaxation in a fixed cell (12 atoms, 100 k-points, cell with vacuum, 6 steps): 34 s on 4 vCPUs (Intel Xeon 6975P-C).", "r²SCAN single point, 2 runs: 48 s (6 atoms, 2,250 k-points) and 56 s (12 atoms, 225 k-points, cell with vacuum) on 4 vCPUs (Intel Xeon).", "r²SCAN relaxation in a fixed cell, 3 runs (cell with vacuum): from 42 s (24 atoms, 60 k-points, 6 steps) to 2.3 min (48 atoms, 30 k-points, 7 steps) on 16 vCPUs (Intel Xeon), summing to 3.9 min.", "r²SCAN single point, 6 runs: from 14 s (6 atoms, 2,160 k-points) to 2.4 min (48 atoms, 60 k-points, cell with vacuum) on 16 vCPUs (Intel Xeon), summing to 4.8 min.", "Together these used 3.5 vCPU-hours.", "These runs were for 4 cuts of its faces together."]}}